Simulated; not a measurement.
{"formula": "AgCu3O4", "space_group": "P4_2/m", "property": "phonon spectrum", "method": {"name": "harmonic phonons by finite displacements in r²SCAN", "program": "The DFT code for the forces and phonopy 4.13 for the interpolation, with our own scripts for the force constants and sums", "known_error": "In our tests of r²SCAN on magnetic insulators, mostly with a U, the highest optical frequency at Γ, without any longitudinal shift, was typically 1% from the measured one and at worst 35% (17 crystals), and the entropy, which lacks the spins' part, up to 22% too low (4)."}, "notes": ["The force constants are from frozen waves at 6 distinct wavevectors, on a superlattice that is at least 10 Å across. The softest waves were calculated again with more k-points.", "The sums over the modes are given whether or not the crystal survives to each temperature, and leave out anharmonicity, thermal expansion and the spins' part.", "An instability between the calculated wavevectors could be missed, as could a weak one to a uniform strain.", "The Debye temperature is that of a Debye spectrum with the same mean frequency, and can lie far from the usual one, which rests on the sound waves.", "The dispersion's lines are in the reciprocal axes of the conventional cell, and run from Γ up to the wave that doubles the primitive cell. A point with * is interpolated, which is least sure for the lowest branches, and can make a real mode imaginary. Without the LO–TO splitting, its longitudinal modes may be too low at ζ = 0, and any interpolated point is less sure.", "The remaining notes are on the crystal's structure and ground state.", "r²SCAN binds monovalent Cu in oxides too weakly against divalent Cu and the metal, by about 0.1 eV for each Cu atom in our test against measurement. So it makes Cu₂O unstable against CuO and Cu, though the real one is stable.", "r²SCAN can choose the wrong magnetic order, or give one to a crystal that really has none."], "caution": "Some of these results are doubtful; see the notes after them.", "structure": {"cell": {"a": 5.78, "c": 5.369}, "sites": [["Ag", "2e", 0, 0, 0.25], ["Cu", "2c", 0, 0.5, 0], ["Cu", "4j", 0.4323, 0.2687, 0], ["O", "8k", 0.1904, 0.3613, 0.2334]], "relaxed_in": "r²SCAN", "starting_structure": "a calculated one, made by putting other elements into a structure from the Materials Project or the Crystallography Open Database and relaxing it with the learned potential PET-OMat"}, "values": {"has_imaginary_modes": false, "highest_frequency_cm-1": 634, "optical_frequencies_at_gamma_cm-1": [43, 79, 79, 116, 116, 116, 141, 161, 161, 161, 161, 174, 174, 177, 177, 189, 198, 253, 255, 278, 278, 282, 298, 298, 369, 376, 399, 399, 400, 424, 429, 429, 480, 493, 504, 511, 511, 523, 523, 564, 579, 589, 590, 625, 625], "frequencies_at_zone_boundary_cm-1": {"X": [33, 45, 50, 55, 79, 81, 83, 90, 127, 128, 144, 156, 166, 168, 171, 174, 198, 203, 204, 214, 251, 252, 264, 264, 272, 314, 329, 354, 375, 388, 391, 396, 407, 427, 464, 486, 493, 496, 514, 517, 518, 522, 577, 579, 585, 585, 624, 631], "M": [36, 48, 64, 64, 77, 77, 90, 98, 113, 113, 146, 146, 150, 152, 169, 182, 198, 216, 216, 221, 255, 260, 260, 283, 286, 309, 352, 352, 353, 365, 382, 382, 396, 463, 479, 479, 497, 497, 498, 510, 515, 532, 581, 581, 585, 585, 616, 634], "Z": [36, 36, 70, 70, 119, 119, 134, 134, 138, 138, 147, 147, 158, 158, 159, 159, 193, 193, 201, 201, 247, 247, 276, 276, 307, 307, 345, 345, 382, 382, 386, 386, 424, 424, 477, 477, 485, 485, 515, 515, 521, 521, 566, 566, 600, 600, 607, 607], "R": [68, 73, 78, 81, 87, 118, 124, 127, 143, 144, 149, 150, 150, 157, 160, 188, 189, 204, 208, 222, 224, 232, 264, 277, 287, 328, 358, 364, 369, 378, 379, 382, 420, 444, 458, 480, 484, 485, 519, 519, 522, 528, 566, 566, 597, 599, 602, 602], "A": [75, 75, 86, 86, 92, 92, 131, 131, 135, 135, 146, 146, 157, 157, 163, 163, 211, 211, 225, 225, 238, 238, 262, 262, 318, 318, 334, 334, 353, 353, 402, 402, 447, 447, 465, 465, 491, 491, 506, 506, 528, 528, 567, 567, 599, 599, 600, 600]}, "dispersion_cm-1": {"(ζ, 0, 0)": {"ζ = 0": [0, 0, 0, 43, 79, 79, 116, 116, 116, 141, 161, 161, 161, 161, 174, 174, 177, 177, 189, 198, 253, 255, 278, 278, 282, 298, 298, 369, 376, 399, 399, 400, 424, 429, 429, 480, 493, 504, 511, 511, 523, 523, 564, 579, 589, 590, 625, 625], "ζ = 1/4*": [20, 22, 44, 64, 72, 75, 81, 104, 122, 144, 148, 159, 164, 167, 174, 174, 189, 191, 198, 206, 252, 256, 265, 267, 276, 303, 321, 361, 380, 388, 397, 404, 404, 430, 451, 485, 493, 496, 512, 517, 520, 523, 569, 581, 586, 589, 625, 628], "ζ = 1/2": [33, 45, 50, 55, 79, 81, 83, 90, 127, 128, 144, 156, 166, 168, 171, 174, 198, 203, 204, 214, 251, 252, 264, 264, 272, 314, 329, 354, 375, 388, 391, 396, 407, 427, 464, 486, 493, 496, 514, 517, 518, 522, 577, 579, 585, 585, 624, 631]}, "(ζ, ζ, 0)": {"ζ = 0": [0, 0, 0, 43, 79, 79, 116, 116, 116, 141, 161, 161, 161, 161, 174, 174, 177, 177, 189, 198, 253, 255, 278, 278, 282, 298, 298, 369, 376, 399, 399, 400, 424, 429, 429, 480, 493, 504, 511, 511, 523, 523, 564, 579, 589, 590, 625, 625], "ζ = 1/4*": [26, 29, 48, 52, 70, 83, 98, 112, 118, 126, 148, 148, 153, 165, 166, 178, 198, 201, 212, 218, 238, 258, 262, 278, 283, 297, 333, 361, 377, 379, 384, 393, 404, 444, 458, 489, 489, 497, 508, 515, 518, 527, 573, 582, 584, 588, 622, 631], "ζ = 1/2": [36, 48, 64, 64, 77, 77, 90, 98, 113, 113, 146, 146, 150, 152, 169, 182, 198, 216, 216, 221, 255, 260, 260, 283, 286, 309, 352, 352, 353, 365, 382, 382, 396, 463, 479, 479, 497, 497, 498, 510, 515, 532, 581, 581, 585, 585, 616, 634]}, "(0, 0, ζ)": {"ζ = 0": [0, 0, 0, 43, 79, 79, 116, 116, 116, 141, 161, 161, 161, 161, 174, 174, 177, 177, 189, 198, 253, 255, 278, 278, 282, 298, 298, 369, 376, 399, 399, 400, 424, 429, 429, 480, 493, 504, 511, 511, 523, 523, 564, 579, 589, 590, 625, 625], "ζ = 1/4*": [21, 21, 77, 77, 84, 114, 117, 117, 123, 144, 146, 146, 156, 167, 167, 184, 184, 186, 186, 194, 247, 257, 276, 276, 284, 322, 322, 345, 379, 391, 392, 392, 429, 429, 445, 478, 489, 503, 514, 514, 520, 520, 562, 577, 595, 600, 614, 614], "ζ = 1/2": [36, 36, 70, 70, 119, 119, 134, 134, 138, 138, 147, 147, 158, 158, 159, 159, 193, 193, 201, 201, 247, 247, 276, 276, 307, 307, 345, 345, 382, 382, 386, 386, 424, 424, 477, 477, 485, 485, 515, 515, 521, 521, 566, 566, 600, 600, 607, 607]}}, "density_of_states": {"bin_width_cm-1": 40, "percent_of_modes": [1, 7, 7, 11, 10, 5, 8, 3, 5, 8, 3, 4, 10, 3, 8, 5]}, "mean_frequency_cm-1": 311, "mean_frequency_by_element_cm-1": {"Ag": 110, "Cu": 230, "O": 422}, "debye_temperature_of_the_mean_frequency_K": 597, "widest_gap_cm-1": 30, "branch_groups": [{"branches": 42, "range_cm-1": [0, 532], "kinetic_energy_percent": {"O": 45, "Cu": 40, "Ag": 14}}, {"branches": 6, "range_cm-1": [562, 634], "kinetic_energy_percent": {"O": 82, "Cu": 18}}], "zero_point_energy_meV_per_atom": 57.9, "vibrational_free_energy_meV_per_atom": {"50 K": 58, "100 K": 55, "200 K": 44, "298 K": 24, "600 K": -74, "1000 K": -261}, "vibrational_entropy_J_per_K_mol_atoms": {"50 K": 2.2, "100 K": 6.7, "200 K": 15.6, "298 K": 22.9, "600 K": 38.4, "1000 K": 50.6}, "isochoric_heat_capacity_J_per_K_mol_atoms": {"50 K": 4.0, "100 K": 9.3, "200 K": 16.5, "298 K": 20.1, "600 K": 23.5, "1000 K": 24.4}, "isochoric_specific_heat_at_298_K_J_per_g_K": 0.444, "mean_on_site_force_constant_N_per_m": {"Ag": 96, "Cu": 272, "O": 187}, "rms_displacement_along_one_axis_at_298_K_Å": {"Ag": 0.115, "Cu": 0.096, "O": 0.109}, "rms_displacement_along_one_axis_at_0_K_Å": {"Ag": 0.043, "Cu": 0.041, "O": 0.058}, "rms_displacement_by_axis_at_298_K_Å": {"Ag": {"c": 0.102, "perpendicular to c": 0.121}, "Cu": {"c": 0.073, "perpendicular to c": 0.106}, "O": {"c": 0.081, "perpendicular to c": 0.12}}}, "ground_state": {"method": "r²SCAN", "program": "dft", "energy_above_hull_meV_per_atom": 35, "magnetic_order": "antiferromagnetic"}, "notes_on_the_results": {"notes": ["With so small a gap the electrons are smeared by 0.15 eV, as a metal's are, which can put some of them across it.", "The band gap in r²SCAN is too small for Born charges, so the LO–TO splitting is left out near Γ, and the top of each band of modes may be too low. So may the highest frequency, and any gap between the bands may be too wide or not be real.", "The zone's boundary is listed only where a wave doubles the cell. The softest mode there has 96% of its kinetic energy on Ag, and moves the atoms mostly along c. Ag moves furthest.", "The forces are those of its calculated antiferromagnetic order at 0 K.", "The remaining notes are on the crystal's structure and ground state.", "Against the structure on which the magnetic orders were first compared, the lowest one's relaxation shifts atoms by up to 0.09 Å.", "Without a U, the gap in r²SCAN of a compound with moments on an open d shell can be several times too narrow."]}, "run_times": {"this_property": ["r²SCAN single point, 67 runs (spin-polarised): from 40 s (32 atoms, 128 k-points) to 7.0 min (64 atoms, 64 k-points) on 16 vCPUs, summing to 3.9 h.", "r²SCAN single point, 7 runs (64 atoms, 192 k-points, spin-polarised): 5.6 to 7.8 min each on 32 vCPUs (AMD EPYC), summing to 49 min.", "phonopy, phonon spectrum and thermal properties from given force constants (16 atoms): 3 s on 4 vCPUs (AMD EPYC).", "phonopy, phonon density of states from given force constants (16 atoms): 2 s on 4 vCPUs (AMD EPYC).", "phonopy, phonon dispersion from given force constants (16 atoms): 2 s on 4 vCPUs (AMD EPYC).", "Together these used 88 vCPU-hours."]}}